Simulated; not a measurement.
{"title": "The resistivity that dilute Os adds to Nb", "method": "Plane-wave PAW DFT in our DFT code, at 570 eV with a Fermi–Dirac smearing of 0.1 eV. In a small cell of 64 sites, r²SCAN relaxed each defect from one or more shaken starts with no symmetry, and the lowest end was searched for lower electronic and magnetic states in each functional but LAK, which is run without spin, and only where r²SCAN finds no moment. A moment that gains under 0.01 eV is dropped. That form, and up to two within 0.2 eV of it, were then relaxed with their symmetry held in a large cell of 216 sites at the crystal's own lattice, which chose between them. The resistivity is that of a lone defect in the infinite metal, to all orders in the large cell's self-consistent potential (on 4×4×4 k-points), and is averaged over its equivalent sites and orientations. One at.% is one defect for each 100 of the crystal's atoms. PBEsol, RPBE and LAK take the same structure, scaled to their own volume of the crystal. It's the cold, dilute limit, with no phonons, clusters or Kondo effect, and with no spin–orbit coupling unless that is named.", "our tests": "In our r²SCAN tests on about ten symmetric defects in six good metals, a denser mesh or a smearing of 0.04 eV changed the resistivity by at most 2%, and a cell of half the size by at most 4% (or 5% for one very weak scatterer). On 28 impurities' places, about twice as many fresh starts of the same kinds found nothing lower by more than about 0.01 eV, but other kinds of start often did. The functionals' spread is no bound on the error. Where H, B, C, N, O, F, P, S, Cl or Ar stands for a host atom, it was also searched from farther off that site. That found a lower form or pair at about one site in five, as their records say. Other guests had that search only in a few roomy hosts. About 600 of the searched sites also had a wider search in VASP, which led to a still lower form or pair at about 4% of them, so some of the rest probably have one too.", "lab check": "This method passed its lab check on elemental metals. The main method differed from the measured residual resistivities of 67 solutes and vacancies, in 12 elemental metals, by 30% on average, where our limit for passing is 35%. The 6 vacancies were off by a factor of 1.6 on average (5 too high), and the 12 solutes in cobalt by a factor of 1.6 on average (11 too low). The worst was a magnetic solute, too low by a factor of 4.9 in r²SCAN, but within a quarter in three other functionals. The main method differed from 6 less certain values, among them Ru's only two, by a factor of 2.3 on average. We found no measurement for Rh, Ir or a compound.", "host": {"formula": "Nb", "structure": "bcc", "space group": "Im-3m (229)", "a, b and c in r²SCAN, Å": [3.304, 3.304, 3.304]}, "defects": [{"defect": "Os on the Nb site", "the added resistivity in the dilute limit, in µΩ·cm per at.%, as a mean over directions": {"r²SCAN": 1.49, "PBEsol": 1.43, "RPBE": 1.48, "LAK": 1.61}, "the methods' range, as % of their mean": 12, "that resistivity from the small cell, in r²SCAN": {"relaxed": 1.6, "with the host's atoms left on their sites": 1.18, "relaxed, with spin–orbit coupling": 1.64}, "the relaxed defect, in r²SCAN": {"nearest atoms' distances from it, Å (and those of their sites in the perfect crystal)": ["8 Nb at 2.80 (2.86)", "6 Nb at 3.30 (3.30)"], "largest move of a host atom, Å": 0.06, "swelling of the crystal at a fixed number of sites, Å³, from the stress": -5.6, "Bader charge, e": -1.87}, "search": {"starts": 1}}], "series": ["The resistivity of Os in place of an atom in conductors for wiring", "The resistivity of foreign atoms on the Nb site of Nb"], "structures, in r²SCAN": {"crystal": {"primitive vectors, Å": [[-1.6522, 1.6522, 1.6522], [1.6522, -1.6522, 1.6522], [1.6522, 1.6522, -1.6522]], "atoms, Å": ["Nb 0 0 0"], "supercell, in primitive vectors": [[6, 0, 0], [0, 6, 0], [0, 0, 6]]}, "Os on the Nb site": {"place in the crystal, Å": [0.0, 0.0, 0.0], "nearest atoms, from there": ["Os 0 0 0", "Nb 1.617 1.617 -1.617", "Nb -1.617 -1.617 1.617", "Nb 1.617 -1.617 1.617", "Nb -1.617 1.617 -1.617", "Nb -1.617 1.617 1.617", "Nb 1.617 1.617 1.617", "Nb 1.617 -1.617 -1.617", "Nb -1.617 -1.617 -1.617", "Nb 3.299 0 0", "Nb -3.299 0 0", "Nb 0 3.299 0", "Nb 0 0 3.299", "Nb 0 -3.299 0", "Nb 0 0 -3.299", "Nb 0 -3.297 3.297", "Nb 0 3.297 -3.297", "Nb -3.297 0 3.297", "Nb 3.297 3.297 0", "Nb 3.297 0 3.297", "Nb -3.297 3.297 0", "Nb 0 3.297 3.297", "Nb 0 -3.297 -3.297", "Nb 3.297 0 -3.297", "Nb 3.297 -3.297 0", "Nb -3.297 0 -3.297", "Nb -3.297 -3.297 0"]}}, "run_times": ["r²SCAN relaxation of the perfect crystal in our DFT code (1 atoms): 4 s on 8 vCPUs (AMD EPYC).", "r²SCAN relaxations from several starts, without symmetry, in our DFT code (64 atoms): 1,362 s on 16 vCPUs (Intel Xeon).", "r²SCAN search for lower electronic states in our DFT code (64 atoms): 864 s on 16 vCPUs (Intel Xeon Platinum 8488C).", "PBEsol stresses of the perfect crystal, for its volume, in our DFT code (1 atoms): 7 s on 8 vCPUs (AMD EPYC).", "PBEsol search for lower electronic states in our DFT code (64 atoms): 199 s on 16 vCPUs (Intel Xeon 6975P-C).", "RPBE stresses of the perfect crystal, for its volume, in our DFT code (1 atoms): 7 s on 8 vCPUs (AMD EPYC).", "RPBE search for lower electronic states in our DFT code (64 atoms): 932 s on 16 vCPUs (AMD EPYC 9755).", "r²SCAN relaxation in our DFT code (216 atoms): 394 s on 16 vCPUs (AMD EPYC 9755).", "r²SCAN residual resistivity in our DFT code, in which at least one calculation stopped for want of memory: 319 s on 16 vCPUs (AMD EPYC 9R45).", "r²SCAN residual resistivity in our DFT code (216 atoms): 30 s on one H100.", "PBEsol residual resistivity in our DFT code (216 atoms): 1,084 s on 16 vCPUs (AMD EPYC 9755).", "RPBE residual resistivity in our DFT code (216 atoms): 643 s on 16 vCPUs (Intel Xeon 6975P-C).", "LAK stresses of the perfect crystal, for its volume, in our DFT code (1 atoms): 10 s on 8 vCPUs (AMD EPYC).", "LAK residual resistivity in our DFT code (216 atoms): 844 s on 16 vCPUs (Intel Xeon 6975P-C).", "r²SCAN residual resistivity in our DFT code, 2 runs (64 atoms): 82 to 186 s each on 16 vCPUs (AMD EPYC 9755, Intel Xeon 6975P-C).", "r²SCAN+SOC residual resistivity in our DFT code (64 atoms): 1,021 s on 16 vCPUs (AMD EPYC 9755).", "r²SCAN single point on the perfect supercell in our DFT code, 2 runs (64 to 216 atoms): 40 to 60 s each on 16 vCPUs (AMD EPYC, Intel Xeon).", "PBEsol single point on the perfect supercell in our DFT code (216 atoms): 57 s on 16 vCPUs (AMD EPYC).", "RPBE single point on the perfect supercell in our DFT code (216 atoms): 57 s on 16 vCPUs (AMD EPYC).", "r²SCAN stresses of the perfect crystal, for its volume, in our DFT code (1 atoms): 8 s on 8 vCPUs (AMD EPYC)."]}